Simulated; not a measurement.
{"formula": "CsCuF5", "space_group": "Immm", "property": "magnetic ground state among collinear orders", "method": {"name": "r²SCAN", "program": "dft", "known_error": "On insulators without a U in our tests, it told rightly whether a magnet has a net moment or is an antiferromagnet in 124 of 135, missed measured ordered moments by 0.4 μB on average, and gave an order to 9 of 22 that really have none. Its competing phases and elements may have used any of our builds. Put on one zero, their energies agreed within 0.13 meV per atom in nine of ten, but about one magnetic run in fifty ended in another state."}, "notes": ["The moments are spins alone, and a site's is that within a sphere whose radius is about 0.4 of its atom's shortest bond."], "caution": "Some of these results are doubtful; see the notes after them.", "values": {"magnetic_order": "antiferromagnetic", "kind_of_order_is_decided_in_this_method": true, "net_moment_μB_per_formula_unit": 0.0, "site_moments_μB": {"Cu": [0.37, -0.37]}, "list_of_orders": [{"order": "the ground state's order (spins opposed in all of the Cu–Cu pairs at 3.92 Å and none at 6.86 Å)", "energy_meV_per_magnetic_atom": -54}, {"order": "spins opposed in all of the Cu–Cu pairs at 3.92 Å and all at 6.86 Å", "energy_meV_per_magnetic_atom": -53}, {"order": "parallel spins (0.1 μB on Cu)", "energy_meV_per_magnetic_atom": -19.4}, {"order": "no moments", "energy_meV_per_magnetic_atom": 0}]}, "structure": {"cell": {"a": 3.919, "b": 6.86, "c": 8.436}, "sites": [["Cs", "2a", 0, 0, 0], ["Cu", "2c", 0.5, 0.5, 0], ["F", "2d", 0.5, 0, 0.5], ["F", "8l", 0, 0.1824, 0.3535]], "relaxed_in": "r²SCAN", "starting_structure": "a calculated one from the Alexandria database"}, "ground_state": {"method": "r²SCAN", "program": "dft", "energy_above_hull_meV_per_atom": 7}, "notes_on_the_results": {"notes": ["By their coarse meshes of k-points, the list's energies can be several meV off.", "The crystal lies 7 meV per atom above another structure of this formula, one from our own calculations in space group P-1.", "Spins are opposed in all of the Cu–Cu pairs at 3.92 Å. The spins form alternating (101) layers, 3.6 Å apart. The pairs that F bridges at over 140° are Cu–F–Cu at 3.92 Å (180°), all opposed.", "This is the lowest state found from eight collinear starts. The list's distances and energies, per Cu, are from rougher runs with fewer k-points, on the structure relaxed from parallel spins. With the full k-points, and relaxed only where that promised a gain, this state lies 28 meV per Cu below the state without moments. Relaxing this order promised next to no gain, so its structure is the one to which the parallel start relaxed. In the list, the states at −19.4 and 0 are metals.", "Without a U, the gap in r²SCAN of a compound with moments on an open d shell can be several times too narrow."]}}